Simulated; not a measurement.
{"formula": "SrCaNi4Sn2", "space_group": "P-6m2", "property": "Bader charges", "method": {"name": "r²SCAN, with Bader's analysis of the density", "program": "our DFT code", "known_error": "In our tests on over 100 crystals, our DFT code's and VASP's mean charges of an element differed by 0.01 e in the median, and by about 0.3 e at most, in perchlorates, where our DFT code's match a calculation with all the electrons."}, "notes": ["A Bader charge is not an oxidation state: in a salt it's usually smaller, and in an alloy it also counts how the atoms share the space.", "Our own script averages the atoms' charges, and gives any maximum of the density on a bond between two like atoms of a non-metal or metalloid to those atoms.", "Electrons between the atoms, as in an electride, count as an atom's unless the density has a maximum there.", "The values leave out spin–orbit coupling."], "structure": {"cell": {"a": 4.331, "c": 10.166}, "sites": [["Sr", "1a", 0, 0, 0], ["Ca", "1d", "1/3", "2/3", 0.5], ["Ni", "2g", 0, 0, 0.2927], ["Ni", "2h", "1/3", "2/3", 0.2262], ["Sn", "2i", "2/3", "1/3", 0.2596]], "relaxed_in": "r²SCAN", "starting_structure": "a calculated one from the Open Quantum Materials Database"}, "values": {"mean_charges_e": {"Sr": 1.37, "Ca": 1.4, "Ni": -0.57, "Sn": -0.25}, "mean_basin_volumes_Å3": {"Sr": 20.9, "Ca": 15.0, "Ni": 18.7, "Sn": 27.1}}, "ground_state": {"method": "r²SCAN", "program": "our DFT code", "energy_above_hull_meV_per_atom": 65, "magnetic_order": "none"}, "run_times": {"this_property": ["Our DFT code, r²SCAN single point with Bader charges (8 atoms, 720 k-points): 28 s on 4 vCPUs (AMD EPYC)."]}}